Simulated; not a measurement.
{"material": "ZrMo₂ on Ga₂AsP(001)", "family": "metallic compounds on III–V and II–VI semiconductors", "design": {"semiconductor": "Ga2AsP", "face": "(001)", "contact": "ZrMo2"}, "name": "ZrMo₂ on Ga₂AsP(001)", "semiconductor": "Ga2AsP", "semiconductor_face": "(001)", "contact": "ZrMo2", "contact_structure": "relaxed from COD 1522745", "contact_space_group": "Fd-3m", "spin": "none, so any magnetic order is left out", "terminating_element": null, "segregated_element": null, "method": "Periodic cells of alternating semiconductor and contact, each with two interfaces and its own orientation of the contact, which takes the strain. The learned potential PET-MAD chose each cell's endings and arrangement. Our DFT code then relaxed all but the semiconductor's middle in r²SCAN (PAW, 480 eV). A barrier joins r²SCAN's Fermi level to the bulk's HSE06 band edges through the electrostatic potential in that middle, with spin–orbit coupling in the valence edge. It and the interface energy are means of the cell's two interfaces. The interface energy is against the bulk semiconductor and the strained contact, whose strain energy is the learned potential's, at the chemical potentials given, which are in the middle of any range that is left free, and against the pure element for any added atoms. That with no reservoir has each cell at the potentials that favour it least, of those that the two crystals allow with the difference between the two mixed elements held as given. A relaxation has settled once its forces are under 0.12 eV/Å and the next step promises under 0.03 eV, or once they are under 0.35 eV/Å and two steps have gained under 0.03 eV.", "check_against_measurements": {"summary": "This method failed its comparison with measurements on such contacts. Against 47 published barriers of cleanly laid contacts on III–V crystals, nearly all pure metals and two on an antimony-covered face, it was 0.30 eV off (root mean square), and 0.19 eV too low on average. The difference between two contacts on one crystal was 0.22 eV off, which is worse than the 0.17 eV of predicting none, though the difference between two semiconductors under one metal did beat that. These compounds, the ordered alloys and interface energies are unchecked. So these values are this method's, and aren't known to be a real contact's.", "properties": {}}, "notes": ["arsenic's chemical potential is against its layers as r²SCAN relaxed them, which lie much further apart than in grey arsenic", "every interface is clean and at 0 K; the search lets the outer 3 to 4 Å of each crystal mix, which for a reactive metal can take up most or all of the contact, as that may be only 11 Å thick", "the search is short and can miss the lowest arrangement, and the barriers have no image lowering or band bending", "the k-mesh is shifted to leave out the zone's centre, so states at a band's very edge aren't sampled; a negative barrier means that the Fermi level lies in the band, and its size is rough", "VASP supplied the band edges' small steps from the k-mesh to the true extrema, and the spin–orbit shift", "the two mixed elements' chemical potentials differ as the energies of formation of GaAs and GaP do, or as nearly as the contact allows", "Ga₂AsP is an ordered crystal, which stands for the alloy with equal parts"], "caution": "Some of these results are doubtful; see the notes after them.", "electron_barrier_eV": 0.99, "hole_barrier_eV": 0.81, "hse06_band_gap_eV": 1.81, "interface_energy_J_per_m2": 0.24, "interface_energy_with_no_reservoir_J_per_m2": 0.58, "values_are": "means over the cells", "cells_without_a_result": 0, "barrier_standard_error_eV": 0.09, "barrier_standard_error_is": "from the difference between a cell's two interfaces", "chemical_potentials_against_the_elements_eV": {"Ga": -0.44, "As": -0.44, "P": -0.59, "Zr": -0.2, "Mo": -0.1}, "cells": [{"contact_face": "(100)", "contact_strains_percent": [3.5, 3.5], "area_angstrom2": 61.8, "formula": "As20Ga36Mo24P20Zr17", "electron_barrier_eV": 1.0, "hole_barrier_eV": 0.81, "interface_energy_J_per_m2": 0.16, "k_mesh": [4, 4, 1], "largest_force_eV_per_angstrom": 0.071, "relaxation_settled": true, "thickest_mixed_layer_angstrom": 2.2, "contact_atoms": 41, "contact_atoms_over_3.6_angstrom_from_the_semiconductors": 22, "structure_from_the_learned_potential": {"lattice_angstrom": [[7.861, 0.0, 0.0], [0.0, 7.861, 0.0], [1.117, 2.503, 38.485]], "species": ["Mo", "Mo", "Mo", "Mo", "Zr", "Zr", "Mo", "Mo", "Mo", "Mo", "Zr", "Zr", "P", "P", "Ga", "P", "P", "Zr", "Ga", "Ga", "Ga", "As", "As", "As", "As", "Ga", "Ga", "Ga", "Ga", "P", "P", "P", "P", "Ga", "Ga", "Ga", "Ga", "As", "As", "As", "As", "Ga", "Ga", "Ga", "Ga", "P", "P", "P", "P", "Ga", "Ga", "Ga", "Ga", "As", "As", "As", "As", "Ga", "Ga", "Ga", "Ga", "P", "P", "P", "P", "Ga", "Ga", "Ga", "Ga", "As", "As", "As", "As", "Ga", "Ga", "Ga", "Ga", "P", "P", "P", "P", "Ga", "Ga", "Ga", "Zr", "Zr", "As", "As", "Ga", "As", "As", "Zr", "Zr", "Mo", "Mo", "Mo", "Mo", "Zr", "Zr", "Mo", "Mo", "Mo", "Mo", "Zr", "Zr", "Mo", "Mo", "Mo", "Mo", "Zr", "Zr", "Mo", "Mo", "Mo", "Mo", "Zr", "Zr"], "cartesian_positions_angstrom": [[7.108, 2.32, -16.334], [5.131, 4.312, -16.316], [3.188, 6.281, -16.305], [1.247, 0.379, -16.296], [6.182, 7.188, -15.489], [2.254, 3.287, -15.443], [7.154, 4.313, -14.623], [1.241, 6.242, -14.473], [3.179, 0.46, -14.411], [5.119, 2.316, -14.402], [0.078, 1.445, -13.592], [4.075, 5.423, -13.503], [5.327, 0.091, -13.095], [1.334, 4.137, -13.027], [3.262, 2.505, -12.541], [5.971, 3.73, -12.54], [1.902, 7.525, -12.451], [7.165, 6.156, -12.438], [7.863, 3.832, -11.006], [3.883, 7.596, -10.956], [0.071, 0.297, -10.899], [3.86, 1.983, -10.014], [3.957, 5.436, -9.924], [7.846, 5.966, -9.648], [0.072, 2.094, -9.408], [2.113, 5.877, -8.364], [5.765, 5.89, -8.331], [5.756, 2.003, -8.319], [2.159, 1.963, -8.221], [5.852, 0.011, -7.005], [5.866, 3.944, -6.96], [2.0, 7.826, -6.974], [1.997, 3.948, -6.948], [0.0, 0.0, -5.61], [7.861, 3.931, -5.61], [3.93, 7.862, -5.61], [3.93, 3.931, -5.61], [0.0, 1.965, -4.171], [0.0, 5.896, -4.171], [3.93, 1.965, -4.171], [3.93, 5.896, -4.171], [5.896, 1.965, -2.731], [5.896, 5.896, -2.731], [1.965, 1.965, -2.731], [1.965, 5.896, -2.731], [5.896, 0.0, -1.39], [5.896, 3.931, -1.39], [1.965, 7.862, -1.39], [1.965, 3.931, -1.39], [0.0, 0.0, -0.048], [7.861, 3.931, -0.048], [3.93, 7.862, -0.048], [3.93, 3.931, -0.048], [0.0, 1.965, 1.39], [0.0, 5.896, 1.39], [3.93, 1.965, 1.39], [3.93, 5.896, 1.39], [5.896, 1.965, 2.83], [5.896, 5.896, 2.83], [1.965, 1.965, 2.83], [1.965, 5.896, 2.83], [5.896, 0.0, 4.172], [5.896, 3.931, 4.172], [1.965, 7.862, 4.172], [1.965, 3.931, 4.172], [0.0, 0.0, 5.513], [7.861, 3.931, 5.513], [3.93, 7.862, 5.513], [3.93, 3.931, 5.513], [-0.017, 1.974, 6.951], [0.009, 5.883, 6.992], [3.911, 1.98, 6.964], [3.967, 5.883, 6.953], [1.933, 2.178, 8.404], [2.011, 5.822, 8.381], [5.904, 5.815, 8.429], [5.888, 2.09, 8.39], [2.175, 0.011, 9.545], [6.027, 0.029, 9.703], [5.552, 3.96, 9.804], [1.99, 4.485, 10.395], [0.289, 7.659, 10.911], [7.52, 4.084, 10.939], [4.015, 7.857, 10.997], [1.765, 2.113, 11.235], [6.3, 0.732, 12.586], [4.003, 2.173, 12.592], [7.43, 5.95, 12.678], [2.356, 4.95, 12.828], [4.15, 6.695, 13.221], [0.151, 2.651, 13.325], [5.499, 4.026, 13.908], [1.422, 7.85, 13.944], [2.42, 2.912, 14.608], [6.277, 6.836, 14.819], [0.52, 4.843, 14.823], [4.36, 0.906, 14.855], [3.333, 5.782, 15.758], [7.237, 1.839, 15.812], [4.352, 2.891, 16.602], [0.425, 6.802, 16.622], [2.386, 0.927, 16.626], [6.32, 4.842, 16.654], [5.291, 7.762, 17.586], [1.392, 3.818, 17.542], [0.414, 0.882, 18.455], [4.331, 4.812, 18.447], [6.297, 2.86, 18.482], [2.375, 6.772, 18.46], [7.276, 5.794, 19.397], [3.35, 1.879, 19.391], [6.281, 0.896, 20.319], [2.364, 4.82, 20.327], [0.407, 2.871, 20.326], [4.329, 6.782, 20.348], [1.407, 7.764, 21.192], [5.308, 3.825, 21.255]]}, "structure_relaxed_in_r2scan": {"lattice_angstrom": [[7.861, 0.0, 0.0], [0.0, 7.861, 0.0], [1.109, 2.573, 38.448]], "species": ["Mo", "Mo", "Mo", "Mo", "Zr", "Zr", "Mo", "Mo", "Mo", "Mo", "Zr", "Zr", "P", "P", "Ga", "P", "P", "Zr", "Ga", "Ga", "Ga", "As", "As", "As", "As", "Ga", "Ga", "Ga", "Ga", "P", "P", "P", "P", "Ga", "Ga", "Ga", "Ga", "As", "As", "As", "As", "Ga", "Ga", "Ga", "Ga", "P", "P", "P", "P", "Ga", "Ga", "Ga", "Ga", "As", "As", "As", "As", "Ga", "Ga", "Ga", "Ga", "P", "P", "P", "P", "Ga", "Ga", "Ga", "Ga", "As", "As", "As", "As", "Ga", "Ga", "Ga", "Ga", "P", "P", "P", "P", "Ga", "Ga", "Ga", "Zr", "Zr", "As", "As", "Ga", "As", "As", "Zr", "Zr", "Mo", "Mo", "Mo", "Mo", "Zr", "Zr", "Mo", "Mo", "Mo", "Mo", "Zr", "Zr", "Mo", "Mo", "Mo", "Mo", "Zr", "Zr", "Mo", "Mo", "Mo", "Mo", "Zr", "Zr"], "cartesian_positions_angstrom": [[7.134, 2.273, -16.346], [5.126, 4.275, -16.324], [3.207, 6.257, -16.312], [1.26, 0.342, -16.342], [6.214, 7.167, -15.507], [2.263, 3.236, -15.504], [7.16, 4.255, -14.648], [1.288, 6.206, -14.485], [3.202, 0.413, -14.432], [5.172, 2.282, -14.401], [0.135, 1.343, -13.624], [4.134, 5.381, -13.561], [5.347, 0.007, -13.093], [1.316, 4.057, -13.027], [3.206, 2.574, -12.685], [5.956, 3.764, -12.529], [1.928, 7.475, -12.455], [7.236, 6.133, -12.487], [7.825, 3.861, -10.99], [3.851, 7.626, -10.941], [0.044, 0.334, -10.918], [3.861, 2.041, -10.026], [3.963, 5.471, -9.896], [7.845, 6.012, -9.641], [0.043, 2.11, -9.399], [2.113, 5.891, -8.358], [5.767, 5.896, -8.315], [5.716, 1.996, -8.321], [2.161, 1.972, -8.24], [5.857, 0.014, -6.98], [5.869, 3.941, -6.947], [1.993, 7.841, -6.963], [1.994, 3.957, -6.942], [0.0, 0.0, -5.61], [7.861, 3.931, -5.61], [3.93, 7.862, -5.61], [3.93, 3.931, -5.61], [0.0, 1.965, -4.171], [0.0, 5.896, -4.171], [3.93, 1.965, -4.171], [3.93, 5.896, -4.171], [5.896, 1.965, -2.731], [5.896, 5.896, -2.731], [1.965, 1.965, -2.731], [1.965, 5.896, -2.731], [5.896, 0.0, -1.39], [5.896, 3.931, -1.39], [1.965, 7.862, -1.39], [1.965, 3.931, -1.39], [0.0, 0.0, -0.048], [7.861, 3.931, -0.048], [3.93, 7.862, -0.048], [3.93, 3.931, -0.048], [0.0, 1.965, 1.39], [0.0, 5.896, 1.39], [3.93, 1.965, 1.39], [3.93, 5.896, 1.39], [5.896, 1.965, 2.83], [5.896, 5.896, 2.83], [1.965, 1.965, 2.83], [1.965, 5.896, 2.83], [5.896, 0.0, 4.172], [5.896, 3.931, 4.172], [1.965, 7.862, 4.172], [1.965, 3.931, 4.172], [0.0, 0.0, 5.513], [7.861, 3.931, 5.513], [3.93, 7.862, 5.513], [3.93, 3.931, 5.513], [0.011, 1.965, 6.931], [0.03, 5.878, 6.997], [3.928, 1.973, 6.957], [3.945, 5.883, 6.969], [1.952, 2.247, 8.391], [2.005, 5.818, 8.462], [5.908, 5.812, 8.423], [5.921, 2.082, 8.388], [2.197, 0.058, 9.549], [6.076, 0.021, 9.706], [5.555, 3.95, 9.789], [1.977, 4.606, 10.543], [0.331, 7.674, 10.936], [7.499, 4.133, 10.94], [4.06, 7.876, 10.974], [1.778, 2.178, 11.166], [6.301, 0.816, 12.596], [3.983, 2.243, 12.55], [7.384, 5.962, 12.701], [2.343, 5.028, 12.923], [4.12, 6.773, 13.23], [0.161, 2.678, 13.354], [5.458, 4.0, 13.976], [1.36, 7.913, 13.95], [2.398, 2.913, 14.63], [6.259, 6.858, 14.818], [0.469, 4.896, 14.845], [4.306, 0.969, 14.868], [3.324, 5.794, 15.791], [7.227, 1.853, 15.83], [4.345, 2.936, 16.632], [0.413, 6.831, 16.647], [2.364, 0.948, 16.635], [6.316, 4.873, 16.662], [5.287, 7.788, 17.575], [1.38, 3.851, 17.535], [0.4, 0.921, 18.449], [4.318, 4.848, 18.45], [6.298, 2.886, 18.479], [2.369, 6.805, 18.446], [7.27, 5.828, 19.388], [3.347, 1.903, 19.366], [6.283, 0.938, 20.3], [2.362, 4.86, 20.294], [0.395, 2.89, 20.286], [4.325, 6.811, 20.309], [1.4, 7.802, 21.166], [5.32, 3.86, 21.217]]}}, {"contact_face": "(111)", "contact_strains_percent": [3.5, -0.4], "area_angstrom2": 77.2, "formula": "As25Ga45Mo40P26Zr26", "electron_barrier_eV": 1.04, "hole_barrier_eV": 0.77, "interface_energy_J_per_m2": 0.37, "rough_electron_barriers_at_the_semiconductors_upper_and_lower_faces_from_the_field_in_its_middle_eV": [0.83, 1.24], "k_mesh": [6, 2, 1], "largest_force_eV_per_angstrom": 0.091, "relaxation_settled": true, "thickest_mixed_layer_angstrom": 0.9, "contact_atoms": 66, "contact_atoms_over_3.6_angstrom_from_the_semiconductors": 45, "structure_from_the_learned_potential": {"lattice_angstrom": [[3.93, 3.931, 0.0], [-11.791, 7.861, 0.0], [-3.398, 4.274, 42.446]], "species": ["Mo", "Mo", "Mo", "Mo", "Mo", "Mo", "Mo", "Mo", "Mo", "Zr", "Zr", "Zr", "Mo", "Mo", "Mo", "Zr", "Zr", "Zr", "P", "P", "P", "P", "P", "P", "Ga", "Zr", "Ga", "Ga", "Ga", "Ga", "As", "As", "As", "As", "As", "Ga", "Ga", "Ga", "Ga", "Ga", "P", "P", "P", "P", "P", "Ga", "Ga", "Ga", "Ga", "Ga", "As", "As", "As", "As", "As", "Ga", "Ga", "Ga", "Ga", "Ga", "P", "P", "P", "P", "P", "Ga", "Ga", "Ga", "Ga", "Ga", "As", "As", "As", "As", "As", "Ga", "Ga", "Ga", "Ga", "Ga", "P", "P", "P", "P", "P", "Ga", "Ga", "Ga", "Ga", "Ga", "As", "As", "As", "As", "As", "Ga", "Ga", "Ga", "Ga", "Ga", "P", "P", "P", "P", "P", "Ga", "Ga", "Ga", "Ga", "Zr", "Mo", "As", "As", "As", "Ga", "As", "As", "Zr", "Zr", "Zr", "Mo", "Mo", "Mo", "Zr", "Zr", "Zr", "Mo", "Mo", "Mo", "Mo", "Mo", "Mo", "Mo", "Mo", "Mo", "Zr", "Zr", "Zr", "Mo", "Mo", "Mo", "Zr", "Zr", "Zr", "Mo", "Mo", "Mo", "Mo", "Mo", "Mo", "Mo", "Mo", "Mo", "Zr", "Zr", "Zr", "Mo", "Mo", "Mo", "Zr", "Zr", "Zr"], "cartesian_positions_angstrom": [[-8.893, 10.225, -16.914], [2.238, 4.977, -16.937], [-0.388, 5.628, -16.942], [-2.366, 3.676, -16.931], [-8.294, 7.527, -16.865], [-5.732, 6.877, -16.872], [-10.868, 8.227, -16.883], [-3.759, 8.819, -16.867], [-3.052, 6.248, -16.878], [0.262, 3.023, -15.414], [-5.022, 4.31, -15.328], [-6.374, 9.456, -15.111], [-9.279, 8.775, -14.788], [-2.723, 2.155, -14.767], [-4.299, 7.31, -14.692], [-1.843, 5.279, -14.213], [-7.375, 6.306, -14.161], [3.401, 4.015, -14.086], [-3.605, 3.586, -13.166], [0.736, 4.352, -13.14], [1.472, 2.226, -13.11], [-9.779, 7.217, -13.019], [-2.662, 7.762, -12.992], [-5.85, 7.923, -12.724], [-1.262, 2.56, -12.639], [-4.687, 5.595, -12.25], [-7.954, 7.864, -11.4], [-0.034, 0.097, -11.335], [-4.009, 8.001, -10.923], [-0.238, 3.978, -10.854], [-7.912, 9.844, -9.894], [-0.027, 6.16, -9.891], [-3.896, 5.819, -9.71], [-7.842, 6.074, -9.69], [0.075, 1.895, -9.636], [-2.048, 1.935, -8.362], [-5.965, 9.814, -8.355], [-1.853, 5.899, -8.308], [-5.844, 5.908, -8.253], [-9.764, 9.801, -8.255], [-9.823, 7.821, -6.957], [-5.902, 3.931, -6.946], [-5.899, 7.884, -6.957], [1.973, 3.924, -6.959], [-1.968, 3.915, -6.974], [-7.861, 7.862, -5.61], [-3.93, 3.931, -5.61], [-3.93, 7.862, -5.61], [0.0, 0.0, -5.61], [0.0, 3.931, -5.61], [-7.861, 9.827, -4.171], [-3.93, 5.896, -4.171], [-7.861, 5.896, -4.171], [0.0, 1.965, -4.171], [0.0, 5.896, -4.171], [-9.826, 9.827, -2.731], [-5.896, 5.896, -2.731], [-5.896, 9.827, -2.731], [-1.965, 1.965, -2.731], [-1.965, 5.896, -2.731], [-9.826, 7.862, -1.39], [-5.896, 3.931, -1.39], [-5.896, 7.862, -1.39], [1.965, 3.931, -1.39], [-1.965, 3.931, -1.39], [-7.861, 7.862, -0.048], [-3.93, 3.931, -0.048], [-3.93, 7.862, -0.048], [0.0, 0.0, -0.048], [0.0, 3.931, -0.048], [-7.861, 9.827, 1.39], [-3.93, 5.896, 1.39], [-7.861, 5.896, 1.39], [0.0, 1.965, 1.39], [0.0, 5.896, 1.39], [-9.826, 9.827, 2.83], [-5.896, 5.896, 2.83], [-5.896, 9.827, 2.83], [-1.965, 1.965, 2.83], [-1.965, 5.896, 2.83], [-9.826, 7.862, 4.172], [-5.896, 3.931, 4.172], [-5.896, 7.862, 4.172], [1.965, 3.931, 4.172], [-1.965, 3.931, 4.172], [-7.861, 7.862, 5.513], [-3.93, 3.931, 5.513], [-3.93, 7.862, 5.513], [0.0, 0.0, 5.513], [0.0, 3.931, 5.513], [-7.85, 9.841, 6.936], [-3.973, 5.889, 6.93], [-7.858, 5.893, 6.917], [-0.013, 1.974, 7.013], [0.034, 5.88, 7.01], [-2.016, 5.811, 8.324], [-5.871, 9.801, 8.338], [-5.93, 5.965, 8.362], [2.006, 2.08, 8.401], [-1.949, 1.896, 8.556], [-9.539, 7.88, 9.575], [-2.262, 7.859, 9.588], [-2.042, 3.947, 9.812], [-5.922, 7.89, 9.794], [1.994, 3.871, 9.987], [-11.483, 7.753, 10.656], [-4.268, 3.983, 10.723], [-4.012, 7.985, 11.186], [-7.83, 7.926, 11.239], [-2.224, 4.84, 12.274], [2.649, 3.362, 12.566], [-6.892, 9.898, 12.643], [-4.556, 6.018, 12.669], [0.772, 1.392, 12.821], [0.222, 3.905, 12.877], [-7.794, 5.932, 12.908], [-4.283, 2.856, 12.974], [-8.584, 8.423, 14.111], [-1.798, 1.949, 14.192], [-2.905, 7.478, 14.282], [-7.579, 11.493, 14.689], [-6.058, 6.459, 14.675], [-0.887, 5.088, 14.855], [-5.452, 9.372, 15.18], [-3.894, 4.373, 15.281], [1.237, 2.851, 15.352], [-7.338, 7.442, 16.834], [-9.972, 8.059, 16.862], [-0.748, 0.88, 16.899], [-7.996, 10.012, 16.877], [-4.64, 6.874, 16.876], [-6.626, 4.926, 16.902], [0.6, 5.518, 16.925], [-1.395, 3.534, 16.927], [-2.003, 6.239, 16.938], [-5.36, 9.428, 18.493], [-4.001, 4.225, 18.529], [1.212, 2.864, 18.55], [-3.154, 7.272, 19.033], [-1.84, 2.019, 19.063], [-8.412, 8.542, 19.03], [-6.225, 6.395, 19.576], [-0.961, 5.08, 19.619], [-11.467, 7.68, 19.605], [-5.55, 3.765, 21.207], [-0.318, 2.44, 21.245], [-6.875, 8.999, 21.215], [-3.589, 5.728, 21.212], [1.642, 4.408, 21.238], [-8.846, 7.034, 21.208], [-4.246, 8.35, 21.195], [-2.932, 3.102, 21.233], [-9.497, 9.648, 21.228], [-6.206, 6.385, 22.804], [-0.968, 5.059, 22.85], [-11.466, 7.68, 22.849], [-4.022, 4.193, 23.392], [1.192, 2.871, 23.425], [-5.342, 9.444, 23.378], [-3.15, 7.264, 23.866], [-1.862, 2.002, 23.958], [-8.417, 8.564, 23.903]]}, "structure_relaxed_in_r2scan": {"lattice_angstrom": [[3.93, 3.931, 0.0], [-11.791, 7.861, 0.0], [-3.431, 4.279, 42.412]], "species": ["Mo", "Mo", "Mo", "Mo", "Mo", "Mo", "Mo", "Mo", "Mo", "Zr", "Zr", "Zr", "Mo", "Mo", "Mo", "Zr", "Zr", "Zr", "P", "P", "P", "P", "P", "P", "Ga", "Zr", "Ga", "Ga", "Ga", "Ga", "As", "As", "As", "As", "As", "Ga", "Ga", "Ga", "Ga", "Ga", "P", "P", "P", "P", "P", "Ga", "Ga", "Ga", "Ga", "Ga", "As", "As", "As", "As", "As", "Ga", "Ga", "Ga", "Ga", "Ga", "P", "P", "P", "P", "P", "Ga", "Ga", "Ga", "Ga", "Ga", "As", "As", "As", "As", "As", "Ga", "Ga", "Ga", "Ga", "Ga", "P", "P", "P", "P", "P", "Ga", "Ga", "Ga", "Ga", "Ga", "As", "As", "As", "As", "As", "Ga", "Ga", "Ga", "Ga", "Ga", "P", "P", "P", "P", "P", "Ga", "Ga", "Ga", "Ga", "Zr", "Mo", "As", "As", "As", "Ga", "As", "As", "Zr", "Zr", "Zr", "Mo", "Mo", "Mo", "Zr", "Zr", "Zr", "Mo", "Mo", "Mo", "Mo", "Mo", "Mo", "Mo", "Mo", "Mo", "Zr", "Zr", "Zr", "Mo", "Mo", "Mo", "Zr", "Zr", "Zr", "Mo", "Mo", "Mo", "Mo", "Mo", "Mo", "Mo", "Mo", "Mo", "Zr", "Zr", "Zr", "Mo", "Mo", "Mo", "Zr", "Zr", "Zr"], "cartesian_positions_angstrom": [[-8.89, 10.24, -16.891], [2.239, 4.95, -16.926], [-0.4, 5.62, -16.953], [-2.366, 3.666, -16.929], [-8.28, 7.563, -16.861], [-5.725, 6.888, -16.862], [-10.852, 8.226, -16.878], [-3.737, 8.838, -16.864], [-3.058, 6.262, -16.903], [0.252, 3.018, -15.387], [-5.01, 4.326, -15.324], [-6.338, 9.483, -15.116], [-9.299, 8.792, -14.757], [-2.723, 2.156, -14.768], [-4.261, 7.353, -14.712], [-1.906, 5.299, -14.316], [-7.305, 6.403, -14.191], [3.373, 3.966, -14.119], [-3.535, 3.635, -13.136], [0.716, 4.327, -13.135], [1.48, 2.232, -13.015], [-9.761, 7.199, -12.981], [-2.641, 7.811, -12.996], [-5.86, 7.966, -12.709], [-1.294, 2.555, -12.589], [-4.701, 5.583, -12.262], [-7.979, 7.846, -11.391], [-0.051, 0.136, -11.309], [-4.044, 8.011, -10.95], [-0.285, 3.974, -10.84], [-7.917, 9.857, -9.909], [-0.026, 6.155, -9.863], [-3.906, 5.83, -9.717], [-7.842, 6.062, -9.686], [0.058, 1.905, -9.588], [-2.061, 1.926, -8.324], [-5.968, 9.822, -8.356], [-1.866, 5.9, -8.304], [-5.84, 5.915, -8.249], [-9.764, 9.797, -8.247], [-9.82, 7.822, -6.947], [-5.902, 3.932, -6.942], [-5.901, 7.891, -6.953], [1.975, 3.916, -6.94], [-1.972, 3.918, -6.961], [-7.861, 7.862, -5.61], [-3.93, 3.931, -5.61], [-3.93, 7.862, -5.61], [0.0, 0.0, -5.61], [0.0, 3.931, -5.61], [-7.861, 9.827, -4.171], [-3.93, 5.896, -4.171], [-7.861, 5.896, -4.171], [0.0, 1.965, -4.171], [0.0, 5.896, -4.171], [-9.826, 9.827, -2.731], [-5.896, 5.896, -2.731], [-5.896, 9.827, -2.731], [-1.965, 1.965, -2.731], [-1.965, 5.896, -2.731], [-9.826, 7.862, -1.39], [-5.896, 3.931, -1.39], [-5.896, 7.862, -1.39], [1.965, 3.931, -1.39], [-1.965, 3.931, -1.39], [-7.861, 7.862, -0.048], [-3.93, 3.931, -0.048], [-3.93, 7.862, -0.048], [0.0, 0.0, -0.048], [0.0, 3.931, -0.048], [-7.861, 9.827, 1.39], [-3.93, 5.896, 1.39], [-7.861, 5.896, 1.39], [0.0, 1.965, 1.39], [0.0, 5.896, 1.39], [-9.826, 9.827, 2.83], [-5.896, 5.896, 2.83], [-5.896, 9.827, 2.83], [-1.965, 1.965, 2.83], [-1.965, 5.896, 2.83], [-9.826, 7.862, 4.172], [-5.896, 3.931, 4.172], [-5.896, 7.862, 4.172], [1.965, 3.931, 4.172], [-1.965, 3.931, 4.172], [-7.861, 7.862, 5.513], [-3.93, 3.931, 5.513], [-3.93, 7.862, 5.513], [0.0, 0.0, 5.513], [0.0, 3.931, 5.513], [-7.834, 9.844, 6.939], [-3.967, 5.891, 6.921], [-7.856, 5.9, 6.919], [0.001, 1.983, 7.013], [0.05, 5.888, 7.003], [-2.003, 5.817, 8.317], [-5.86, 9.806, 8.365], [-5.92, 5.973, 8.368], [2.026, 2.112, 8.408], [-1.934, 1.934, 8.568], [-9.515, 7.905, 9.577], [-2.24, 7.856, 9.557], [-2.024, 3.994, 9.833], [-5.888, 7.887, 9.814], [2.024, 3.911, 9.979], [-11.458, 7.826, 10.685], [-4.261, 3.991, 10.705], [-3.958, 7.939, 11.205], [-7.798, 7.888, 11.242], [-2.268, 4.697, 12.381], [2.691, 3.389, 12.6], [-6.866, 9.86, 12.615], [-4.608, 5.928, 12.639], [0.85, 1.406, 12.855], [0.255, 3.875, 12.918], [-7.838, 5.919, 12.878], [-4.277, 2.809, 12.953], [-8.534, 8.458, 14.169], [-1.789, 1.901, 14.209], [-2.974, 7.412, 14.231], [-7.558, 11.486, 14.673], [-6.063, 6.446, 14.64], [-0.91, 5.086, 14.866], [-5.416, 9.364, 15.195], [-3.95, 4.294, 15.278], [1.229, 2.816, 15.382], [-7.332, 7.428, 16.834], [-9.96, 8.054, 16.864], [-0.754, 0.852, 16.899], [-7.985, 10.006, 16.859], [-4.669, 6.838, 16.823], [-6.648, 4.882, 16.86], [0.572, 5.473, 16.898], [-1.421, 3.484, 16.909], [-2.053, 6.186, 16.904], [-5.36, 9.405, 18.458], [-4.028, 4.187, 18.5], [1.191, 2.833, 18.543], [-3.171, 7.242, 19.019], [-1.866, 1.989, 19.067], [-8.418, 8.519, 19.025], [-6.236, 6.36, 19.539], [-0.983, 5.048, 19.588], [-11.477, 7.657, 19.587], [-5.574, 3.757, 21.187], [-0.34, 2.424, 21.227], [-6.899, 8.981, 21.184], [-3.602, 5.709, 21.175], [1.624, 4.392, 21.222], [-8.864, 7.018, 21.184], [-4.264, 8.334, 21.164], [-2.952, 3.09, 21.206], [-9.52, 9.632, 21.209], [-6.235, 6.375, 22.788], [-0.992, 5.06, 22.834], [-11.495, 7.672, 22.836], [-4.039, 4.193, 23.353], [1.165, 2.87, 23.39], [-5.372, 9.438, 23.324], [-3.174, 7.26, 23.853], [-1.883, 2.009, 23.933], [-8.446, 8.553, 23.89]]}}, {"contact_face": "(311)", "contact_strains_percent": [3.5, -6.4], "area_angstrom2": 46.3, "formula": "As15Ga27Mo23P14Zr15", "electron_barrier_eV": 0.95, "hole_barrier_eV": 0.86, "interface_energy_J_per_m2": 0.17, "rough_electron_barriers_at_the_semiconductors_upper_and_lower_faces_from_the_field_in_its_middle_eV": [1.11, 0.79], "k_mesh": [6, 4, 1], "largest_force_eV_per_angstrom": 0.062, "relaxation_settled": true, "thickest_mixed_layer_angstrom": 2.5, "contact_atoms": 38, "contact_atoms_over_3.6_angstrom_from_the_semiconductors": 21, "structure_from_the_learned_potential": {"lattice_angstrom": [[3.93, 3.931, 0.0], [-7.861, 3.931, 0.0], [-2.19, 1.236, 40.341]], "species": ["Zr", "Mo", "Mo", "Mo", "Zr", "Mo", "Zr", "Mo", "Mo", "Mo", "Zr", "P", "P", "Ga", "Ga", "Ga", "Zr", "As", "As", "As", "Ga", "Ga", "Ga", "P", "P", "P", "Ga", "Ga", "Ga", "As", "As", "As", "Ga", "Ga", "Ga", "P", "P", "P", "Ga", "Ga", "Ga", "As", "As", "As", "Ga", "Ga", "Ga", "P", "P", "P", "Ga", "Ga", "Ga", "As", "As", "As", "Ga", "Ga", "Ga", "P", "P", "P", "Ga", "Ga", "Zr", "Zr", "Ga", "As", "As", "As", "Zr", "Mo", "Mo", "Mo", "Zr", "Mo", "Zr", "Mo", "Mo", "Mo", "Zr", "Mo", "Zr", "Mo", "Mo", "Mo", "Zr", "Mo", "Zr", "Mo", "Mo", "Mo", "Zr", "Mo"], "cartesian_positions_angstrom": [[-4.502, 4.101, -16.46], [-1.642, 3.179, -16.166], [0.336, 5.15, -16.146], [-3.633, 7.154, -16.119], [1.216, 2.298, -15.909], [-1.996, 5.559, -15.138], [2.71, 4.8, -13.972], [-4.337, 5.897, -13.795], [-0.434, 3.966, -13.756], [-6.233, 3.934, -13.539], [-3.409, 3.072, -13.664], [1.154, 2.334, -13.29], [-2.062, 5.52, -12.701], [1.116, 4.486, -11.673], [3.857, 3.971, -11.361], [-4.747, 4.106, -11.355], [-1.75, 3.784, -10.895], [-3.959, 2.021, -9.884], [0.059, 2.018, -9.806], [-3.906, 5.904, -9.832], [-1.913, 1.915, -8.3], [-1.965, 5.891, -8.271], [1.995, 1.978, -8.321], [-5.895, 3.94, -6.975], [1.966, 3.918, -6.958], [-1.965, 3.904, -6.962], [-3.93, 3.931, -5.61], [0.0, 0.0, -5.61], [0.0, 3.931, -5.61], [-3.93, 5.896, -4.171], [0.0, 1.965, -4.171], [0.0, 5.896, -4.171], [-5.896, 5.896, -2.731], [-1.965, 1.965, -2.731], [-1.965, 5.896, -2.731], [-5.896, 3.931, -1.39], [1.965, 3.931, -1.39], [-1.965, 3.931, -1.39], [-3.93, 3.931, -0.048], [0.0, 0.0, -0.048], [0.0, 3.931, -0.048], [-3.93, 5.896, 1.39], [0.0, 1.965, 1.39], [0.0, 5.896, 1.39], [-5.896, 5.896, 2.83], [-1.965, 1.965, 2.83], [-1.965, 5.896, 2.83], [-5.896, 3.931, 4.172], [1.965, 3.931, 4.172], [-1.965, 3.931, 4.172], [-3.93, 3.931, 5.513], [0.0, 0.0, 5.513], [0.0, 3.931, 5.513], [-3.916, 5.907, 6.973], [0.024, 1.969, 6.97], [-0.051, 5.881, 6.922], [-2.026, 1.853, 8.29], [-1.956, 5.92, 8.432], [2.007, 2.018, 8.444], [-1.934, 3.786, 9.632], [-5.914, 3.965, 9.757], [2.111, 4.029, 9.877], [-3.881, 4.194, 10.892], [0.142, 3.226, 10.813], [-2.128, 2.103, 12.057], [-6.466, 4.736, 12.202], [-3.291, 5.885, 12.628], [-0.67, 4.482, 12.836], [2.708, 3.915, 13.43], [-4.39, 3.375, 13.883], [0.012, 2.422, 14.688], [-3.017, 1.466, 14.764], [-6.847, 3.575, 14.772], [-5.011, 5.602, 14.844], [-2.145, 4.628, 15.152], [2.549, 3.95, 16.104], [-4.587, 3.207, 16.873], [-1.742, 2.321, 17.202], [0.208, 4.306, 17.178], [-3.682, 6.27, 17.164], [1.138, 1.446, 17.505], [-2.091, 4.642, 18.337], [2.574, 3.918, 19.234], [-2.431, 6.959, 19.512], [-4.395, 4.989, 19.51], [-0.469, 3.034, 19.524], [-3.515, 2.142, 19.817], [1.149, 1.411, 20.684], [-2.069, 4.619, 21.548], [0.781, 3.737, 21.835], [-1.18, 1.759, 21.857], [-5.102, 3.723, 21.858], [-4.219, 6.777, 22.124], [-3.481, 2.102, 23.056]]}, "structure_relaxed_in_r2scan": {"lattice_angstrom": [[3.93, 3.931, 0.0], [-7.861, 3.931, 0.0], [-2.232, 1.225, 40.426]], "species": ["Zr", "Mo", "Mo", "Mo", "Zr", "Mo", "Zr", "Mo", "Mo", "Mo", "Zr", "P", "P", "Ga", "Ga", "Ga", "Zr", "As", "As", "As", "Ga", "Ga", "Ga", "P", "P", "P", "Ga", "Ga", "Ga", "As", "As", "As", "Ga", "Ga", "Ga", "P", "P", "P", "Ga", "Ga", "Ga", "As", "As", "As", "Ga", "Ga", "Ga", "P", "P", "P", "Ga", "Ga", "Ga", "As", "As", "As", "Ga", "Ga", "Ga", "P", "P", "P", "Ga", "Ga", "Zr", "Zr", "Ga", "As", "As", "As", "Zr", "Mo", "Mo", "Mo", "Zr", "Mo", "Zr", "Mo", "Mo", "Mo", "Zr", "Mo", "Zr", "Mo", "Mo", "Mo", "Zr", "Mo", "Zr", "Mo", "Mo", "Mo", "Zr", "Mo"], "cartesian_positions_angstrom": [[-4.443, 4.129, -16.485], [-1.566, 3.202, -16.21], [0.393, 5.161, -16.214], [-3.563, 7.154, -16.146], [1.252, 2.318, -15.955], [-1.912, 5.577, -15.144], [2.76, 4.784, -14.039], [-4.275, 5.884, -13.806], [-0.385, 3.975, -13.761], [-6.181, 3.942, -13.566], [-3.348, 3.111, -13.709], [1.246, 2.376, -13.369], [-2.006, 5.529, -12.703], [1.144, 4.692, -11.746], [3.951, 4.019, -11.369], [-4.653, 4.102, -11.374], [-1.63, 3.795, -10.917], [-3.946, 2.042, -9.843], [0.062, 2.015, -9.771], [-3.922, 5.93, -9.838], [-1.923, 1.921, -8.294], [-1.995, 5.895, -8.278], [1.998, 1.982, -8.316], [-5.894, 3.94, -6.967], [1.965, 3.92, -6.943], [-1.971, 3.911, -6.956], [-3.93, 3.931, -5.61], [0.0, 0.0, -5.61], [0.0, 3.931, -5.61], [-3.93, 5.896, -4.171], [0.0, 1.965, -4.171], [0.0, 5.896, -4.171], [-5.896, 5.896, -2.731], [-1.965, 1.965, -2.731], [-1.965, 5.896, -2.731], [-5.896, 3.931, -1.39], [1.965, 3.931, -1.39], [-1.965, 3.931, -1.39], [-3.93, 3.931, -0.048], [0.0, 0.0, -0.048], [0.0, 3.931, -0.048], [-3.93, 5.896, 1.39], [0.0, 1.965, 1.39], [0.0, 5.896, 1.39], [-5.896, 5.896, 2.83], [-1.965, 1.965, 2.83], [-1.965, 5.896, 2.83], [-5.896, 3.931, 4.172], [1.965, 3.931, 4.172], [-1.965, 3.931, 4.172], [-3.93, 3.931, 5.513], [0.0, 0.0, 5.513], [0.0, 3.931, 5.513], [-3.915, 5.905, 6.975], [0.034, 1.968, 6.963], [-0.068, 5.89, 6.907], [-2.034, 1.866, 8.263], [-1.958, 5.933, 8.453], [2.016, 2.017, 8.463], [-1.932, 3.797, 9.604], [-5.907, 3.97, 9.803], [2.078, 4.051, 9.836], [-3.85, 4.117, 10.934], [0.13, 3.187, 10.766], [-2.047, 2.029, 12.005], [-6.32, 4.818, 12.287], [-3.275, 5.825, 12.691], [-0.71, 4.424, 12.85], [2.68, 3.877, 13.456], [-4.368, 3.337, 13.937], [-0.01, 2.384, 14.746], [-3.038, 1.424, 14.793], [-6.831, 3.569, 14.787], [-4.993, 5.569, 14.882], [-2.104, 4.605, 15.202], [2.555, 3.921, 16.12], [-4.558, 3.191, 16.907], [-1.727, 2.302, 17.24], [0.224, 4.283, 17.219], [-3.658, 6.262, 17.192], [1.159, 1.422, 17.531], [-2.067, 4.632, 18.355], [2.603, 3.903, 19.271], [-2.402, 6.948, 19.547], [-4.36, 4.971, 19.55], [-0.445, 3.017, 19.578], [-3.498, 2.132, 19.846], [1.17, 1.409, 20.728], [-2.039, 4.61, 21.584], [0.801, 3.73, 21.891], [-1.157, 1.76, 21.906], [-5.08, 3.737, 21.875], [-4.198, 6.786, 22.18], [-3.474, 2.112, 23.096]]}}], "notes_on_the_results": {"notes": ["in cells 1, 2 and 3 the two interfaces together are rich in the semiconductor's anions, as the search could choose among a face's endings and add atoms; a real contact with fewer to draw on could have another barrier", "in 2 of its 3 cells the two crystals have mixed, so the interface isn't abrupt: the barrier there is that of the mixed layer found, and not of the contact's own crystal and face, and the interface energy includes the heat of that reaction, as far as this thin cell and short search let it go", "the search could add or remove atoms at the chemical potentials given, as if from a reservoir, and the interface energy includes what that gained; had the two crystals been their only source, with pure elements left over or the alloy's proportions shifted, the same cells would give 0.58 J/m², or less if those elements reacted in turn", "along (001) this ordered alloy is a stack of pure planes, and the search tried only three of each face's four endings, so which parent compound's layer meets the contact, and a surplus of up to a plane, may come from that limit or from only a slight preference"]}, "run_times": ["structure search with the learned potential PET-MAD, 3 runs (94 to 162 atoms): 372 to 680 s each on 16 vCPUs (AMD EPYC).", "r²SCAN relaxation in our DFT code, 3 runs (94 to 162 atoms): 287 to 453 s each on 16 vCPUs (AMD EPYC, Intel Xeon).", "r²SCAN single point in our DFT code (117 atoms): 530 s on 16 vCPUs (AMD EPYC).", "r²SCAN single point in our DFT code (162 atoms): 130 s on 60 vCPUs (AMD EPYC).", "r²SCAN single point in our DFT code (94 atoms): 114 s on 16 vCPUs (AMD EPYC)."]}